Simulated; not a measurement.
{"formula": "Y4AuPTe2", "space_group": "P2/m", "property": "plasma frequency and Fermi velocity", "method": {"name": "r²SCAN+rVV10", "program": "The DFT code and BoltzTraP2 26.3.1", "known_error": "In our tests on 28 metals, its plasma frequencies missed the measured ones by 13% in the median and were mostly too high, most of all in the magnets Fe and FeSn, at 1.7 and 2.6 times the measured."}, "notes": ["BoltzTraP2 interpolated the bands from 732 irreducible k-points. The sums over the Fermi surface are at 300 K, without spin–orbit coupling. The plasma frequency is Drude's, unscreened. All electrons are taken to have one mean free path λ, which isn't calculated. Correlations that make electrons heavier are left out."], "structure": {"cell": {"a": 7.376, "b": 4.123, "c": 7.39, "beta": 108.48}, "sites": [["Y", "2m", 0.2174, 0, 0.7306], ["Y", "2n", 0.2202, 0.5, 0.2466], ["Au", "1a", 0, 0, 0], ["P", "1f", 0, 0.5, 0.5], ["Te", "1e", 0.5, 0.5, 0], ["Te", "1g", 0.5, 0, 0.5]], "relaxed_in": "r²SCAN+rVV10", "starting_structure": "a calculated one from the Alexandria database"}, "values": {"plasma_frequency_eV": 2.53, "rms_fermi_velocity_1e5_m_per_s": 3.28, "resistivity_times_mean_free_path_1e-16_ohm_m2": 27.1, "lowest_plasma_frequency_eV": 2.38, "highest_plasma_frequency_eV": 2.77, "resistivity_times_mean_free_path_along_best_axis_1e-16_ohm_m2": 23.4, "resistivity_times_mean_free_path_along_worst_axis_1e-16_ohm_m2": 30.7}, "ground_state": {"method": "r²SCAN+rVV10", "program": "dft", "energy_above_hull_meV_per_atom": 73, "magnetic_order": "none"}, "notes_on_the_results": {"notes": ["The plasma frequency is 2.77 eV at 4° from the normal to the bc plane, 2.43 along b and 2.38 at 4° from c, with a root mean square of 2.53. On their own k-mesh, these sums have 0.61 states per eV and atom at the Fermi level.", "The resistivity times λ is 23.4 × 10⁻¹⁶ Ω m² at 6° from the normal to the bc plane, 28.2 along b and 30.7 at 6° from c, with a harmonic mean of 27.1."]}, "run_times": {"this_property": ["r²SCAN+rVV10 single point with band energies, 5 runs (8 atoms, 240 k-points): from 10 s (bands at 275 k-points) to 23 s (bands at 732 k-points) on 16 vCPUs, summing to 90 s.", "BoltzTraP2, band interpolation and Boltzmann transport, 3 runs (8 atoms, 4 bands): from 2 s (104 irreducible k-points) to 4 s (732 irreducible k-points) on 4 vCPUs (AMD EPYC), summing to 8 s.", "Together these used 25 vCPU-minutes."]}}